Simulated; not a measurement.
{"formula": "RbKTeO3", "space_group": "P321", "property": "effective masses", "method": {"name": "r²SCAN without spin–orbit coupling or phonons, as the bare bands' conductivity masses, averaged over each edge's carriers at 300 K", "program": "The DFT code and BoltzTraP2 26.3.1", "known_error": "We have no test on bands as narrow as its holes', whose masses depend strongly on the functional, and whose real carriers often hop as small polarons, while in our tests the electrons' masses of 12 semiconductors were 8% off HSE06's."}, "notes": ["A carrier's mass is the harmonic mean over directions.", "The distance to the next band is the least at one k-point, among the states within 0.1 eV of the edge.", "The remaining notes are on the crystal's structure and ground state.", "The gap in r²SCAN is typically 20 to 30% too narrow, by our tests."], "values": {"electron_mass_mₑ": 1.4, "electron_masses_by_direction_mₑ": {"in the ab plane": 1.1, "along c": 2.5}, "electron_density_of_states_mass_mₑ": 2.1, "effective_density_of_conduction_states_at_300_K_per_cm3": 7.8e+19, "conduction_bottom_at": "K", "distance_to_the_next_conduction_band_eV": 0.79, "hole_mass_mₑ": 5.9, "hole_masses_by_direction_mₑ": {"in the ab plane": 13, "along c": 2.8}, "hole_density_of_states_mass_mₑ": 5.8, "effective_density_of_valence_states_at_300_K_per_cm3": 3.5e+20, "valence_top_at": "A", "distance_to_the_next_valence_band_eV": 0.0}, "structure": {"cell": {"a": 6.359, "c": 7.31}, "sites": [["Rb", "2d", "1/3", "2/3", 0.1313], ["K", "1a", 0, 0, 0], ["K", "1b", 0, 0, 0.5], ["Te", "2d", "1/3", "2/3", 0.6484], ["O", "6g", 0.1446, 0.3703, 0.7647]], "relaxed_in": "r²SCAN", "starting_structure": "a calculated one from the Open Quantum Materials Database"}, "ground_state": {"method": "r²SCAN", "program": "dft", "energy_above_hull_meV_per_atom": 0, "magnetic_order": "none"}, "run_times": {"this_property": ["r²SCAN single point with band energies (12 atoms, 48 k-points, bands at 38 k-points): 30 s on 4 vCPUs (Intel Xeon).", "r²SCAN single point with band energies, 4 runs (12 atoms, 48 k-points): from 8 s (bands at 195 k-points) to 26 s (bands at 320 k-points) on 16 vCPUs, summing to 73 s.", "BoltzTraP2, band interpolation and Boltzmann transport (12 atoms, 6 bands, 404 irreducible k-points): 5 s on 4 vCPUs (AMD EPYC).", "Together these used 22 vCPU-minutes."]}}